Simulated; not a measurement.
{"guest": "O", "face": "NiSi₂(111)", "about": "O in place of Si, from the face inwards. That bears on whether it gathers at the face of a growing film of NiSi2, or is buried in it. The face was cut from the crystal with a = 5.44 Å, with Si outermost.", "method": "Plane-wave PAW DFT in VASP 6.6.1, with its usual datasets at 450 eV. rev-vdW-DF2 made the structures, from the proposals of the learned potential PET-MAD. RPBE, BEEF-vdW and r²SCAN+rVV10 are single points on those, with all lengths scaled to each one's own lattice. The face is an ideal one, in a small cell with no other defect, and energies are electronic unless they say otherwise. The slab is Ni16Si32, 10.9 Å thick with its lowest 16 atoms held, in a cell of 0.51 nm² by 24.5 Å. Its k-mesh is 3×3 for structures and 5×5 for energies, which are extrapolated from a Gaussian smearing of 0.2 eV, and have a dipole correction. The slab's runs have no spin, and each state was tested for a magnet from one start in rev-vdW-DF2. Against rev-vdW-DF2's, lengths are +0.8% in RPBE, +0.3% in BEEF-vdW, -1.0% in r²SCAN+rVV10. The guest is counted from H2O less H2, in the gas, and the atom that it replaces from solid Si, which needn't be in equilibrium with this compound.", "search": "One Si atom was replaced in each of 4 of its planes. At each site, PET-MAD relaxed 32 starts up to 1.5 Å off the site, and DFT the lowest one or two that stayed within 2.4 Å of it and left the other atoms on theirs. Any structure in which whole planes of the film had slid was set aside, even if lower, since these values are for the unfaulted film. The guest may be lower between the atoms, on top of the face, or where a neighbour has filled the site, none of which is sought here, and nor is any barrier.", "known_errors": ["Our check against measurements, mostly quoted ones, had only lone atoms in pure metals, with no halogen and only two on a lattice site. It added the interstitials' zero-point energies. For the deepest H's energy against the enthalpy of solution in the bulk, in 14 cases (H), rev-vdW-DF2 was off by a mean 0.11 eV (24% of their mean size), and by 21% in the changes between them, which met our mark. The first figure is 42% in RPBE, 52% in BEEF-vdW and 23% in r²SCAN+rVV10. For the face's state against the deepest, beside the enthalpy of segregation, in 15 cases (C, S, Si and H), rev-vdW-DF2 was off by a mean 0.29 eV (23% of their mean size), and by 56% in the changes between them, which missed our mark. The first figure is 25% in RPBE, 25% in BEEF-vdW and 30% in r²SCAN+rVV10. Those on a lattice site were off by 0.70 eV (50%) and 0.75 eV (79%), against measurements that we had marked beforehand as weak.", "In random samples, the differences between a case's states and tops moved by a mean 0.01 eV (1% of their mean size) and at most 0.10 eV, in 174 cases, with two more k-points each way in rev-vdW-DF2. Lone atoms' formation energies then moved by a mean 0.01 eV (1% of their mean size) and at most 0.14 eV, in 171 cases. The Bader charges' grid wasn't tested.", "Our DFT code, a second code with its own datasets, differed on the energies between states and tops by a mean 0.02 eV (1% of their mean size) and at most 0.14 eV, in 122 cases, and in r²SCAN+rVV10 by a mean 0.02 eV (1% of their mean size) and at most 0.15 eV, in 122 cases. It didn't repeat the formation energies.", "On lattice sites, a larger slab moved those differences in rev-vdW-DF2 by a mean 0.11 eV (13% of their mean size) and at most 0.53 eV, in 18 cases, and the formation energies by a mean 0.09 eV (5% of their mean size) and at most 0.59 eV, in 20 cases.", "Between the atoms, a larger slab moved those differences in rev-vdW-DF2 by a mean 0.08 eV (4% of their mean size) and at most 0.37 eV, in 9 cases, and the formation energies by a mean 0.05 eV (4% of their mean size) and at most 0.20 eV, in 9 cases.", "With three times the starts, on the same potential, 1 of 119 states and 1 of 15 tops were new or over 0.05 eV lower."], "sites": [{"site_under_the_outermost_atoms_Å": 0.0, "the_guest_lies": "beside or over the vacancy, rather than in it", "formation_energy_eV": {"rev-vdW-DF2": 1.09, "RPBE": 1.35, "BEEF-vdW": 1.07, "r²SCAN+rVV10": 1.2, "range": "0.28 eV, 24% of their mean size", "signs": "agree"}, "energy_over_that_at_4.6_Å_eV": {"rev-vdW-DF2": -0.44, "RPBE": -0.59, "BEEF-vdW": -0.54, "r²SCAN+rVV10": -0.53, "range": "0.15 eV, 29% of their mean size", "signs": "agree"}, "in_rev-vdW-DF2": {"move_off_the_site_Å": 1.04, "height_over_the_clean_face's_outermost_atoms_Å": -0.37, "nearest_neighbours_Å": {"Si": [1.66], "Ni": [2.04, 2.04]}, "bader_charge_e": -1.32, "largest_move_of_a_film_atom_Å": 0.12, "it_and_its_neighbours_Å": "O 0.00 0.00 -0.37; Si -1.12 -0.65 -1.42; Ni -1.11 1.68 -0.71; Ni 0.90 -1.80 -0.71"}}, {"site_under_the_outermost_atoms_Å": 1.4, "the_guest_lies": "beside or over the vacancy, rather than in it", "formation_energy_eV": {"rev-vdW-DF2": 1.66, "RPBE": 1.99, "BEEF-vdW": 1.66, "r²SCAN+rVV10": 1.93, "range": "0.33 eV, 18% of their mean size", "signs": "agree"}, "energy_over_that_at_4.6_Å_eV": {"rev-vdW-DF2": 0.12, "RPBE": 0.05, "BEEF-vdW": 0.05, "r²SCAN+rVV10": 0.2, "range": "0.15 eV, 143% of their mean size", "signs": "agree"}, "in_rev-vdW-DF2": {"move_off_the_site_Å": 1.95, "height_over_the_clean_face's_outermost_atoms_Å": 0.1, "nearest_neighbours_Å": {"Si": [1.64], "Ni": [1.97]}, "bader_charge_e": -1.33, "largest_move_of_a_film_atom_Å": 0.84, "it_and_its_neighbours_Å": "O 0.00 0.00 0.10; Si -0.88 1.31 0.54; Ni -0.82 -1.61 -0.68"}}, {"site_under_the_outermost_atoms_Å": 3.0, "the_guest_lies": "beside or over the vacancy, rather than in it", "formation_energy_eV": {"rev-vdW-DF2": 1.56, "RPBE": 1.94, "BEEF-vdW": 1.6, "r²SCAN+rVV10": 1.72, "range": "0.38 eV, 22% of their mean size", "signs": "agree"}, "energy_over_that_at_4.6_Å_eV": {"rev-vdW-DF2": 0.02, "RPBE": 0.0, "BEEF-vdW": -0.01, "r²SCAN+rVV10": -0.01, "range": "0.03 eV, of values near zero", "signs": "too near zero to tell"}, "in_rev-vdW-DF2": {"move_off_the_site_Å": 1.12, "height_over_the_clean_face's_outermost_atoms_Å": -3.75, "nearest_neighbours_Å": {"Si": [1.65], "Ni": [2.07, 2.07]}, "bader_charge_e": -1.34, "largest_move_of_a_film_atom_Å": 0.16, "it_and_its_neighbours_Å": "O 0.00 0.00 -3.75; Si -1.19 -0.70 -4.65; Ni -1.18 1.70 -3.80; Ni 0.88 -1.87 -3.80"}}, {"site_under_the_outermost_atoms_Å": 4.6, "the_guest_lies": "beside or over the vacancy, rather than in it", "formation_energy_eV": {"rev-vdW-DF2": 1.54, "RPBE": 1.94, "BEEF-vdW": 1.61, "r²SCAN+rVV10": 1.74, "range": "0.40 eV, 23% of their mean size", "signs": "agree"}, "in_rev-vdW-DF2": {"move_off_the_site_Å": 1.15, "height_over_the_clean_face's_outermost_atoms_Å": -3.88, "nearest_neighbours_Å": {"Si": [1.64], "Ni": [2.06, 2.07]}, "bader_charge_e": -1.34, "largest_move_of_a_film_atom_Å": 0.14, "it_and_its_neighbours_Å": "O 0.00 0.00 -3.88; Si 1.19 0.68 -2.98; Ni -0.87 1.87 -3.82; Ni 1.18 -1.69 -3.82"}}], "doubts": ["Some of these results are doubtful; see the notes after them."], "notes_on_the_results": {"doubts": ["The state at 1.4 Å isn't the lowest that was found. A structure with the guest over 2.4 Å from the site lies 0.28 eV lower, in rev-vdW-DF2 on the structures' mesh, and such structures weren't sought for themselves."]}, "run_times": ["rev-vdW-DF2 single points on a crystal at several volumes in VASP, 2 runs (2 to 3 atoms): 395 to 471 s each on 16 vCPUs (AMD EPYC).", "RPBE single points on a crystal at several volumes in VASP, 2 runs (2 to 3 atoms): 23 to 51 s each on 16 vCPUs (AMD EPYC).", "BEEF-vdW single points on a crystal at several volumes in VASP, 2 runs (2 to 3 atoms): 395 to 430 s each on 16 vCPUs (AMD EPYC).", "r²SCAN+rVV10 single points on a crystal at several volumes in VASP, 2 runs (2 to 3 atoms): 172 to 367 s each on 16 vCPUs (AMD EPYC).", "a search with the learned potential PET-MAD, 5 runs (48 atoms): 31 to 137 s each on 16 vCPUs (AMD EPYC, Intel Xeon).", "rev-vdW-DF2 relaxation of a slab in VASP, with the learned potential PET-MAD choosing the steps, 9 runs (48 atoms): 282 to 507 s each on 16 vCPUs (AMD EPYC, Intel Xeon).", "rev-vdW-DF2 single point on a slab in VASP, with Bader's charges by critic2, 5 runs (48 atoms): 276 to 406 s each on 16 vCPUs (AMD EPYC, Intel Xeon).", "RPBE, BEEF-vdW and r²SCAN+rVV10 single points on a slab in VASP, 5 runs (48 atoms): 1,449 to 2,454 s each on 16 vCPUs (AMD EPYC, Intel Xeon).", "rev-vdW-DF2 test for spin in VASP, 5 runs (48 atoms): 489 to 942 s each on 16 vCPUs (AMD EPYC, Intel Xeon).", "rev-vdW-DF2 relaxation of a molecule, and its single points in four functionals, in VASP, 2 runs (2 to 3 atoms): 132 to 209 s each on 16 vCPUs (AMD EPYC)."]}